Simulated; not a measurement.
{"formula": "ZrNiSn", "space_group": "F-43m", "property": "point defect", "of": {"defect": "In on Sn's site"}, "method": {"name": "HSE06 supercell at one k-point, with the atoms held where r²SCAN left them after a search in PBEsol, and corrected for its size", "program": "VASP 6.6.1, with our DFT code for the band gap and the permittivities, and pydefect 0.10.1 for the correction"}, "notes": ["Charges from +1 to −1 were calculated, in a supercell of 48 atoms whose images lie 10.6 Å apart. There, at one mean-value k-point, away from Γ, VASP relaxed eight defect structures with PBEsol, and then, with r²SCAN, the best at each charge that the defect held. A relaxation stops, often at its first step in the second functional, once it is predicted to gain under 4 meV more in the first or 8 meV in the second, and that gain is counted. One that runs out of steps may have up to 50 meV left. The size correction (after Kumagai and Oba) uses a static permittivity of 25.", "This method can miss carriers that trap themselves on low-spin Co in its oxides, so it may miss one on Ni here, and a shallow level may in truth be deep.", "Only the nearest neighbours are listed, so longer bonds may be left out.", "A shallow level's depth isn't the hybrid's own, since the model takes its mass and permittivity from the study in r²SCAN.", "The remaining notes are on the crystal's structure and ground state.", "In an intermetallic compound, boride, carbide or silicide of a transition metal, the gap in r²SCAN can be too wide as well as too narrow."], "caution": "Some of these results are doubtful; see the notes after them.", "values": {"host_band_gap_eV": 0.58, "stable_charges": [0, -1], "transition_levels": [{"charges": "0/-1", "above_valence_band_eV": 0.03, "below_conduction_band_eV": 0.55, "kind": "shallow acceptor"}]}, "structure": {"cell": {"a": 6.114}, "sites": [["Zr", "4a", 0, 0, 0], ["Ni", "4c", 0.25, 0.25, 0.25], ["Sn", "4b", 0.5, 0.5, 0.5]], "relaxed_in": "r²SCAN", "starting_structure": "a calculated one from the Materials Project"}, "ground_state": {"method": "r²SCAN", "program": "our DFT code", "energy_above_hull_meV_per_atom": 0, "magnetic_order": "none"}, "notes_on_the_results": {"notes": ["VASP then ran HSE06 on two of the defect's structures and on the perfect cell, with the atoms held. Those are the states that were stable in r²SCAN or might become so, and the hybrid hasn't tested any other charge. The valence-band top is the perfect cell's highest level, moved by r²SCAN's step from its k-point to the true top, and the gap of 0.6 eV is HSE06's by our DFT code. These values leave out spin–orbit coupling, which hardly changes the ground state's gap.", "As the Fermi level rises through the gap, the defect's charge goes from 0 to −1. (0/−1) is shallow: no deeper state of its hole was found, and a hydrogen-like model with a calculated band mass of 1.5 free-electron masses binds it by roughly 0.032 eV. No positive state was found to be stable in the gap.", "Counting from the valence-band top, the study from r²SCAN's energies, in the same gap, has (0/−1) shallow, about 0.032 eV from the valence-band top by a hydrogen-like model.", "At a charge of −1, it has 4 Ni at 2.68 Å and 6 Zr at 3.04 Å, where Sn had 4 Ni at 2.65 Å and 6 Zr at 3.06 Å.", "In HSE06 some of the charge is in a band at a charge of 0, so that state is left out.", "These further numbers aren't settled. A state at a charge of 0 isn't counted, since some of the charge is in a band. If it is counted, then by HSE06's own states, at 0 and −1, (0/−1) lies 0.06 eV above the valence-band top. The energy of so spread a hole depends on the cell. At its one k-point, the perfect crystal's highest filled level lies 0.23 eV below the valence-band top, and the hole gains up to 0.14 eV by exchange with itself.", "The remaining notes are on the crystal's structure and ground state.", "Learned potentials relaxed some other structures of this formula and put them higher, and DFT didn't calculate them, so one may still be lower."], "on_the_method": {"known_error": "Only two deep acceptors' levels were checked, which were 0.06 and 0.13 eV deeper than measured."}}, "run_times": {"this_property": ["Our DFT code, r²SCAN single point (3 atoms, 6×6×6 k-mesh): 6 s on 4 vCPUs (Intel Xeon Platinum 8259CL).", "Our DFT code, HSE06 single point with band energies (3 atoms, 7×7×7 k-mesh, bands at 2 k-points): 11 s on 16 vCPUs (AMD EPYC).", "Our DFT code, r²SCAN single point with band energies (3 atoms, 7×7×7 k-mesh, bands at 4 k-points): 3 s on 4 vCPUs (AMD EPYC 9R45).", "Our DFT code, r²SCAN DFPT Γ-point phonons, permittivity and Born charges with their ground state (3 atoms, 7×7×7 k-mesh, further k-points of its own for the field's response): 17 s on 4 vCPUs (Intel Xeon Platinum 8488C).", "pydefect, finite-size charge corrections, 8 runs: 2 to 3 s each on 4 vCPUs (Intel Xeon), summing to 19 s.", "Its runs, timed or not, include those on the perfect crystal, and the semilocal search for the defect's structures."]}}